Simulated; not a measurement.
{"formula": "Mg2NiPd", "space_group": "P4/mmm", "property": "plasma frequency and Fermi velocity", "method": {"name": "r²SCAN", "program": "The DFT code and BoltzTraP2 26.3.1", "known_error": "In our tests on 28 metals, its plasma frequencies missed the measured ones by 13% in the median and were mostly too high, most of all in the magnets Fe and FeSn, at 1.7 and 2.6 times the measured."}, "notes": ["BoltzTraP2 interpolated the bands from 752 irreducible k-points. The sums over the Fermi surface are at 300 K, without spin–orbit coupling. The plasma frequency is Drude's, unscreened. All electrons are taken to have one mean free path λ, which isn't calculated. Correlations that make electrons heavier are left out.", "These are the figures of the magnetic order that is given, and can change much with that order."], "caution": "The crystal's structure or ground state is in some doubt; see the notes after the results.", "structure": {"cell": {"a": 3.087, "c": 6.191}, "sites": [["Mg", "2g", 0, 0, 0.2403], ["Ni", "1c", 0.5, 0.5, 0], ["Pd", "1d", 0.5, 0.5, 0.5]], "relaxed_in": "r²SCAN", "starting_structure": "a calculated one from the Alexandria database"}, "values": {"plasma_frequency_eV": 6.29, "rms_fermi_velocity_1e5_m_per_s": 8.44, "resistivity_times_mean_free_path_1e-16_ohm_m2": 11.3, "lowest_plasma_frequency_eV": 6.21, "highest_plasma_frequency_eV": 6.33, "resistivity_times_mean_free_path_along_best_axis_1e-16_ohm_m2": 11.0, "resistivity_times_mean_free_path_along_worst_axis_1e-16_ohm_m2": 12.1, "spin_polarisation_of_current_percent": 34}, "ground_state": {"method": "r²SCAN", "program": "dft", "energy_above_hull_meV_per_atom": 44, "magnetic_order": "ferromagnetic", "kind_of_order_is_decided_in_this_method": false}, "notes_on_the_results": {"notes": ["The plasma frequency is 6.33 eV in the ab plane and 6.21 along c, with a root mean square of 6.29.", "The resistivity times λ is 11.0 × 10⁻¹⁶ Ω m² in the ab plane and 12.1 along c, with a harmonic mean of 11.3.", "The mean plasma frequency is 5.15 eV for the majority spin and 3.62 eV for the minority spin, which add in squares. In these sums the two spins have 0.19 and 0.13 states per eV and atom, with root-mean-square velocities of 8.98 and 7.59 × 10⁵ m/s. With one relaxation time, the current's spin polarisation is 34%, in favour of the majority spin.", "The remaining notes are on the crystal's structure and ground state.", "The magnetic order is undecided, since the lowest states are too close to rank with confidence. DFT often gives a metal weak moments that the real one lacks, so this one's may not be real."]}, "run_times": {"this_property": ["r²SCAN single point with band energies, 5 runs (4 atoms, 3,872 k-points, spin-polarised): from 12 s (bands at 320 k-points) to 51 s (bands at 126 k-points) on 16 vCPUs (Intel Xeon), summing to 2.0 min.", "BoltzTraP2, band interpolation and Boltzmann transport, 3 runs (4 atoms, 9 bands): from 23 s (752 irreducible k-points) to 24 s (312 irreducible k-points) on 4 vCPUs (AMD EPYC), summing to 71 s.", "Together these used 38 vCPU-minutes."]}}